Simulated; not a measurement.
{"formula": "Ba4Sr2Ca5", "space_group": "C2/m", "property": "relaxed structure and formation energy", "method": {"name": "r²SCAN", "program": "dft", "known_error": "On alloys and other crystals with few anions or none in our tests, it missed measured formation enthalpies by 0.05 eV per atom and volumes by 1.5% on average. Its competing phases and elements may have used any of our builds. Put on one zero, their energies agreed within 0.13 meV per atom in nine of ten, but about one magnetic run in fifty ended in another state."}, "notes": ["A learned potential took the relaxation's first steps, and DFT finished it. No distortion of lower symmetry was looked for, except any that an order of spins or orbitals brings, so the crystal may be unstable against one.", "The states at the Fermi level are averaged over about 0.1 eV.", "A label such as Ba1 counts that element's sites, in the structure's order.", "Our list of phases has no other structure of this formula, so none was compared."], "structure": {"cell": {"a": 28.502, "b": 3.905, "c": 10.468, "beta": 93.53}, "sites": [["Ba", "4i", 0.229, 0, 0.8166], ["Ba", "4i", 0.4532, 0, 0.6481], ["Sr", "4i", 0.0916, 0, 0.7195], ["Ca", "2a", 0, 0, 0], ["Ca", "4i", 0.3155, 0, 0.5348], ["Ca", "4i", 0.3687, 0, 0.9326]], "relaxed_in": "r²SCAN", "before_relaxation": {"source": "a calculated one from the Alexandria database", "space_group": "C2/m", "cell": {"a": 28.159, "b": 3.976, "c": 10.243, "beta": 94.22}, "sites": [["Ba", "4i", 0.2298, 0, 0.8166], ["Ba", "4i", 0.4536, 0, 0.6535], ["Sr", "4i", 0.0904, 0, 0.7108], ["Ca", "2a", 0, 0, 0], ["Ca", "4i", 0.3147, 0, 0.5299], ["Ca", "4i", 0.3698, 0, 0.9447]]}}, "values": {"formation_energy_eV_per_atom": null, "energy_above_hull_meV_per_atom": null, "cohesive_energy_eV_per_atom": 1.96, "band_gap_eV": 0.0, "states_at_fermi_level_per_eV_per_atom": 0.36, "unenhanced_sommerfeld_coefficient_mJ_per_K2_per_mol_of_atoms": 0.84, "density_g_per_cm3": 2.64, "volume_Å3_per_atom": 52.85, "magnetic_order": "antiferromagnetic", "kind_of_order_is_decided_in_this_method": true, "net_moment_μB_per_formula_unit": 0.0, "dimensions_of_bonding": 3, "is_polar": false, "nearest_neighbours_Å": {"Ba–Ba": 3.9, "Ca–Ca": 3.9, "Sr–Sr": 3.9}, "neighbours": {"Ba1": "4 Ba (2 at 3.90 and 2 at 4.41 Å), 6 Ca at 3.96 to 4.40 Å and 1 Sr at 3.98 Å", "Ba2": "3 Ba (2 at 3.90 and 1 at 4.21 Å), 4 Ca (1 at 3.94, 1 at 4.03 and 2 at 4.31 Å) and 4 Sr (2 at 4.42 and 2 at 4.43 Å)", "Sr": "2 Sr at 3.90 Å, 5 Ba (1 at 3.98, 2 at 4.42 and 2 at 4.43 Å) and 5 Ca (1 at 4.05, 2 at 4.23 and 2 at 4.33 Å) [anticuboctahedron]", "Ca1": "6 Ca (2 at 3.90 and 4 at 4.24 Å), 2 Sr at 4.05 Å and 4 Ba at 4.31 Å [cuboctahedron]", "Ca2": "5 Ca (2 at 3.90, 2 at 4.24 and 1 at 4.34 Å), 4 Ba (1 at 3.96, 1 at 4.03 and 2 at 4.29 Å) and 2 Sr at 4.33 Å", "Ca3": "5 Ca (2 at 3.90, 2 at 4.24 and 1 at 4.34 Å), 4 Ba (1 at 3.94, 1 at 4.09 and 2 at 4.40 Å) and 2 Sr at 4.23 Å"}, "lowest_mixture_of_other_formulas": null, "energy_above_that_mixture_meV_per_atom": null}, "notes_on_the_results": {"notes": ["The hull is built from a list of measured and predicted phases of these elements, in the same method. Most of those were relaxed by a learned potential and then loosely by DFT, which in a few left the potential's cell as it was. Unlike the crystal, the competing phases and elements weren't searched for opposed orders of spins that no one atom holds, which could lower some of them.", "The formation energy is relative to bcc Ba, fcc Sr (ferromagnetic in r²SCAN, unlike the real metal; the moments lower that metal by about 8 meV per Sr atom) and fcc Ca. The magnetic state that is counted for Sr and Ba may not be the lowest in this method, and a lower one would raise the formation energy.", "Each spin is spread over several atoms or lies between them. The spin density's absolute value adds up to 5.80 μB per formula unit, and the moments within atomic spheres, without their signs, to 0.14. The state that counts as parallel spins has a net moment of 1.70 μB per formula unit, though part of that state's own spin density is opposed, so that its absolute value adds up to 6.25. DFT often gives a metal weak moments that the real one lacks, so this one's may not be real."]}, "run_times": {"relaxation_and_ground_state": ["The learned potential PET-MAD, first guess at the structure, which DFT may not use (11 atoms): 11 s on 4 vCPUs (AMD EPYC).", "r²SCAN single point, 2 runs (11 atoms): 17 s (60 k-points, light settings) and 79 s (24 k-points, spin-polarised) on 4 vCPUs (Intel Xeon).", "r²SCAN single point, 8 runs (spin-polarised, light settings): from 14 s (11 atoms, 60 k-points) to 3.5 min (22 atoms, 40 k-points) on 16 vCPUs, summing to 9.5 min.", "r²SCAN relaxation, 4 runs (11 atoms): from 13 s (225 k-points, 3 steps) to 3.2 min (192 k-points, spin-polarised, 2 steps) on 16 vCPUs, summing to 6.1 min.", "r²SCAN single point, 20 runs (spin-polarised): from 21 s (11 atoms, 60 k-points, light settings) to 4.7 min (22 atoms, 30 k-points, light settings) on 16 vCPUs (Intel Xeon), summing to 30 min.", "r²SCAN relaxation, 2 runs (11 atoms, spin-polarised): 2.8 min (192 k-points, 3 steps) and 4.0 min (80 k-points, 6 steps) on 16 vCPUs (Intel Xeon).", "r²SCAN single point with band energies (11 atoms, 192 k-points, bands at 130 k-points, spin-polarised): 6.7 min on 16 vCPUs (Intel Xeon).", "Together these used 16 vCPU-hours."]}}